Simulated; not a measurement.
{"formula": "C4H5O4NS", "space_group": "P-1", "property": "band gap", "method": {"name": "HSE06, without phonons or spin–orbit coupling, but for the values that name the coupling", "program": "dft", "known_error": "In our tests on crystals of molecules or rare-gas atoms, HSE06's gap was 2 to 4.6 eV narrower than our G₀W₀'s and 3.8 narrower than one measured band gap, though 0.3 above one edge of absorption."}, "notes": ["HSE06's band edges were sought on its k-mesh, at points where the ground state's bands lie at or near their edges, and where its own levels pointed to a narrower gap. So a place that symmetry doesn't fix is usually taken from those bands, and is only rough.", "Coordinates of k are in the reciprocal axes of the conventional cell."], "values": {"band_gap_eV": 4.8, "gap_type": "indirect", "valence_top_at": "Γ", "conduction_bottom_at": "zone-boundary point k = (0.5, 0, 0.5)", "least_direct_gap_eV": 4.86, "least_direct_gap_at": "near k = (0.06, −0.13, 0.21)", "band_gap_with_spin_orbit_eV": 4.8}, "structure": {"cell": {"a": 6.135, "b": 7.371, "c": 7.602, "alpha": 61.88, "beta": 74.1, "gamma": 77.75}, "sites": [["C", "2i", 0.1378, 0.2514, 0.2685], ["C", "2i", 0.2183, 0.4475, 0.1167], ["C", "2i", 0.2676, 0.5863, 0.1644], ["C", "2i", 0.3187, 0.8005, 0.0256], ["H", "2i", 0.0744, 0.0635, 0.5858], ["H", "2i", 0.1872, 0.9077, 0.0666], ["H", "2i", 0.2184, 0.4902, 0.9598], ["H", "2i", 0.3247, 0.8319, 0.8697], ["H", "2i", 0.4803, 0.8254, 0.0413], ["O", "2i", 0.0515, 0.1405, 0.2304], ["O", "2i", 0.2414, 0.2822, 0.7165], ["O", "2i", 0.2674, 0.5387, 0.3635], ["O", "2i", 0.4467, 0.7608, 0.5509], ["N", "2i", 0.149, 0.1957, 0.4671], ["S", "2i", 0.3207, 0.2994, 0.5155]], "relaxed_in": "r²SCAN+rVV10", "starting_structure": "a measured one from the Crystallography Open Database"}, "ground_state": {"method": "r²SCAN+rVV10", "program": "dft", "energy_above_hull_meV_per_atom": 266, "band_gap_eV": 3.89, "magnetic_order": "none"}, "notes_on_the_results": {"notes": ["Spin–orbit coupling doesn't change the gap in r²SCAN on this structure, and so is taken not to change HSE06's.", "The remaining notes are on the crystal's structure and ground state.", "Its volume ends 6% smaller than in the measured structure from which it began. The calculation leaves out thermal and zero-point expansion."]}, "run_times": {"this_property": ["HSE06 single point with band energies (30 atoms, 3×3×3 k-mesh, bands at 9 k-points): 19 s on 16 vCPUs (AMD EPYC).", "r²SCAN single point, 2 runs (30 atoms): 5 s (36 k-points) and 12 s (140 k-points) on 16 vCPUs (AMD EPYC).", "r²SCAN single point with band energies, 3 runs (30 atoms, 36 k-points): from 7 s (bands at 15 k-points) to 13 s (bands at 155 k-points) on 16 vCPUs (AMD EPYC), summing to 28 s.", "r²SCAN+SOC single point with band energies (30 atoms, 36 k-points, with a search for the band edges over many further k-points): 15 s on 16 vCPUs (AMD EPYC).", "Together these used 21 vCPU-minutes.", "Of these, the runs added for a study of the band edges with spin–orbit coupling (methods run: r²SCAN, r²SCAN+SOC) used 16 vCPU-minutes.", "A calculation may also rest on runs that weren't added for it."]}}